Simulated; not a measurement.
{"step": "SiCl2SiCl3* → SiCl3* + SiCl2*", "face": "hexagonal MoSi₂(10-11)", "about": "Part of a network of reactions for the thermal atomic layer deposition of MoSi2 on itself. The slab was cut from the crystal at rev-vdW-DF2's lattice (a = 4.612, c = 6.600 Å), and is 6.8 Å thick, with its lowest 45% of atoms held and Si outermost. In rev-vdW-DF2 it had the lowest surface energy, by only 0.7%, of 24 endings of 6 low-index faces that aren't polar, each in its smallest cell, at chemical potentials midway between those of the film's equilibria with its two neighbouring solids. In rev-vdW-DF2's tests of this slab with Cl, CO and an adatom, a finer k-mesh than the energies' moved an energy of adsorption by up to 0.02 eV (1.5%), a wider cell (where the site was the same) by 0.02 eV (1.3%), and more held layers by 0.03 eV (2.0%), where the percentages are of those energies' mean size. The solid MoSi2 of a cycle's reactions is the usual form, against which this one's static energy is +0.028 eV an atom in rev-vdW-DF2. The film is taken to be this form of the crystal, though it may grow in another, or be amorphous.", "method": "Plane-wave PAW DFT in our DFT code. rev-vdW-DF2 made the structures and vibrations, from starts that learned potentials proposed, and r²SCAN+rVV10, optB88-vdW and RPBE are single points on those structures. optB88-vdW is close kin to rev-vdW-DF2, so their agreement shows little, and RPBE has no dispersion, so it binds large fragments too weakly. A star marks what is adsorbed. Each fragment is alone in its cell on a clean face, where a film that grows is crowded and rough. Energies are electronic, with no zero-point energy unless they say so. The slab is Mo18Si42, with its lowest 27 atoms held, in a cell of 1.07 nm² by 25 Å, with a dipole correction. Its k-mesh is 2×2 shifted for structures and 3×3 for energies, which are extrapolated from a Gaussian smearing of 0.2 eV. Each energy had a search for lower electronic states. rev-vdW-DF2's also tested for a magnet, and the other methods have spin only where it found one. Wavenumbers are with the slab held still, so by the reduced mass the stretch of a bond to one of its atoms is too low, by up to about half where that atom is much the lighter. Reactants and products are each at their lowest found, and apart, from runs that aren't among those timed here. Atoms count as bonded within 1.22 times the sum of their covalent radii plus 0.1 Å, and hollows of different stacking aren't told apart.", "search": "The learned potential PET-MAD began 18 scans and 40 guesses with the bonds half made, and refined the lowest, which it also tried at 24 other places. Another learned potential climbed from 32 copies of the lowest tops. DFT tried 3 of the lowest paths, and a lower one may exist. Moves between sites and conformers are taken to be faster than the step. One calculator jumped between all these structures, which is the likely cause of any warning on its trajectory's energy.", "known_errors": ["Against 15 barriers of small molecules on Ru, Rh, Ir and NiAl, derived from measurements (three are those of functionals that match molecular beams, one of them RPBE), the mean absolute error was 0.41 eV (46% of the mean size) in rev-vdW-DF2, 0.50 (55%) in r²SCAN+rVV10, 0.35 (39%) in optB88-vdW and 0.16 (18%) in RPBE. On average rev-vdW-DF2 put the 7 from the gas 0.56 eV (77%) too low, the 5 splittings on the surface 0.29 eV (31%) too low and the 3 recombinations 0.28 eV (22%) too high. In rev-vdW-DF2, 29 differences between them of over 0.2 eV (0.87 on average) were 58% off, and 86% had the right sign. So rev-vdW-DF2 missed our pass mark (0.2 eV and 25%, with differences under 50% off and 85% right in sign). RPBE met it. Trends between faces are barely tested. No measured case had a halogen, a precursor or a large ligand, or was on Mo or a silicide.", "A random 162 steps were searched again on PET-MAD alone, about three times as hard and from another seed. In rev-vdW-DF2 its top was over 0.1 eV lower (about 14% of a typical barrier) in 24, and that much higher in 11. Only 10 of the lower ones were converged saddles that lead to the products, and those were at most 0.5 eV lower.", "As a test of the program alone, VASP made r²SCAN+rVV10 single points on the same structures for 1099 steps of smaller fragments without spin. Its barriers differed from our DFT code's by a mean 0.004 eV (0.6% of their mean size), and by at most 0.03."], "outcome": "The top is a saddle that was converged on DFT's forces, with a negative curvature along its mode. DFT relaxations from its two sides gave the structures before and after it. Those could stop at 0.05 eV/Å, so either may be a shelf and no true minimum.", "top_above_the_reactants_eV": {"rev-vdW-DF2": 0.33, "r²SCAN+rVV10": 0.4, "optB88-vdW": 0.37, "RPBE": 0.51, "range": "0.18 eV, 45% of their mean size (0.07 eV without RPBE)"}, "reaction_energy_eV": {"rev-vdW-DF2": -0.75, "r²SCAN+rVV10": -0.83, "optB88-vdW": -0.75, "RPBE": -0.77, "range": "0.08 eV, 10% of their mean size (0.08 eV without RPBE)", "signs": "agree"}, "rates": {"about": "By transition-state theory, at kT/h over the highest in free energy of the top and the two sides, with no tunnelling, diffusion or count of equivalent paths. Where two fragments meet, a constant is per site, and is to be multiplied by both coverages. The adsorbate's atoms vibrate harmonically on a rigid slab, with imaginary modes and those under 50 cm⁻¹ raised to that, which understates the entropy of what is loosely bound.", "°C": [200, 300, 400], "forward": {"rev-vdW-DF2_zero_point_change_to_the_top_eV": -0.02, "rev-vdW-DF2_prefactor_over_the_top_at_300_°C_per_s": "2.2e+12", "log10_rate_constant_per_s": {"rev-vdW-DF2": [8.9, 9.6, 10.0], "r²SCAN+rVV10": [8.2, 9.0, 9.5], "optB88-vdW": [8.5, 9.2, 9.7], "RPBE": [7.0, 8.0, 8.6], "range": [1.9, 1.6, 1.4], "range_without_RPBE": [0.7, 0.6, 0.5]}}, "backward": {"rev-vdW-DF2_zero_point_change_to_the_top_eV": -0.02, "rev-vdW-DF2_prefactor_over_the_top_at_300_°C_per_s": "2.7e+12", "log10_rate_constant_per_s": {"rev-vdW-DF2": [1.0, 3.0, 4.5], "r²SCAN+rVV10": [-0.5, 1.8, 3.4], "optB88-vdW": [0.6, 2.7, 4.2], "RPBE": [-1.1, 1.3, 3.0], "range": [2.1, 1.7, 1.5], "range_without_RPBE": [1.5, 1.2, 1.1]}}}, "in_rev-vdW-DF2": {"apart": {"SiCl2SiCl3*": "Si to 1 Mo and 1 Si", "SiCl3*": "Si to 1 Si", "SiCl2*": "Si to 1 Mo and 1 Si"}, "along_the_path": {"before": {"eV_against_the_top_on_the_structures_mesh": -0.33, "parting_Si2–Si4_Å": 2.39, "bonded": "Si to 1 Mo and 1 Si"}, "top": {"eV_against_the_top_on_the_structures_mesh": 0.0, "parting_Si2–Si4_Å": 2.8, "bonded": "Si to 1 Mo and 2 Si; Si to 1 Si"}, "after": {"eV_against_the_top_on_the_structures_mesh": -0.68, "parting_Si2–Si4_Å": 4.01, "bonded": "Si to 1 Mo and 1 Si; Si to 1 Si"}}, "at_the_top": {"bonds_to_the_slab_Å": {"Si2–Mo(s)": [2.49], "Si2–Si(s)": [2.78, 2.86], "Si4–Si(s)": [2.9]}, "own_bonds_Å": {"Cl1–Si2": 2.09, "Si2–Cl3": 2.13, "Si2–Si4": 2.8, "Si4–Cl5": 2.08, "Si4–Cl6": 2.09, "Si4–Cl7": 2.1}, "bader_charge_e": -0.44, "bader_charges_e": {"Cl1": -0.71, "Si2": 1.28, "Cl3": -0.72, "Si4": 1.86, "Cl5": -0.7, "Cl6": -0.73, "Cl7": -0.73}, "work_function_eV": {"clean": 5.07, "with_it": 5.7}, "d_band_centre_of_the_bonded_atoms_when_clean_eV": -0.1, "largest_move_of_a_slab_atom_Å": 0.17, "wavenumbers_cm-1": "93i 25 40 52 58 82 96 103 124 128 133 153 174 188 215 240 427 437 470 495 511", "structure_Å": "Cl1 0.00 0.00 2.77; Si2 0.80 -1.18 1.24; Cl3 0.72 -3.14 2.07; Si4 3.33 -0.86 2.40; Cl5 2.70 -1.47 4.29; Cl6 3.64 1.20 2.56; Cl7 5.27 -1.66 2.41; Mo(s) 0.53 -0.55 -1.15; Si(s) 3.00 -1.24 -0.46; Si(s) -1.68 -1.89 0.00"}}, "run_times": ["a search for a fragment's poses with the learned potential PET-MAD (67 atoms): 389 s on 16 vCPUs (AMD EPYC).", "a search for a step's saddles with the learned potential PET-MAD (67 atoms): 1,209 s on 16 vCPUs (AMD EPYC).", "rev-vdW-DF2 search for a saddle and its ends in our DFT code, with the learned potential PET-MAD choosing the steps, 2 runs (67 atoms): 284 to 462 s each on 16 vCPUs (AMD EPYC, Intel Xeon).", "rev-vdW-DF2 relaxation of a slab in our DFT code (60 atoms): 35 s on 16 vCPUs (Intel Xeon).", "rev-vdW-DF2 single point on a slab in our DFT code, with a search for lower electronic states, 3 runs (60 to 67 atoms): 21 to 159 s each on 16 vCPUs (AMD EPYC, Intel Xeon).", "r²SCAN+rVV10 single point on a slab in our DFT code, with a search for lower electronic states, 2 runs (60 to 67 atoms): 94 to 99 s each on 16 vCPUs (Intel Xeon).", "optB88-vdW single point on a slab in our DFT code, with a search for lower electronic states, 2 runs (60 to 67 atoms): 37 to 38 s each on 16 vCPUs (AMD EPYC, Intel Xeon).", "RPBE single point on a slab in our DFT code, with a search for lower electronic states, 2 runs (60 to 67 atoms): 17 to 33 s each on 16 vCPUs (AMD EPYC, Intel Xeon).", "searches for saddles and their ends with a learned potential, and not DFT (67 atoms): 22 s on one shared H100.", "rev-vdW-DF2 force constants of an adsorbate by finite differences in our DFT code, 2 runs (67 atoms): 117 to 219 s each on 16 vCPUs (AMD EPYC)."]}